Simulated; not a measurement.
{"formula": "YSc5Ga6", "space_group": "Immm", "property": "electric field gradients and quadrupole couplings", "method": {"name": "r²SCAN", "program": "dft", "known_error": "In our tests on 74 crystals, 83 quadrupole couplings of various elements lay typically 10% from the measured ones, and within 25% four times in five, though small ones can be far off."}, "notes": ["The gradients are for atoms at rest. Vzz is the tensor's principal value of largest size. A coupling is the size of eQVzz/h, for the isotope's tabulated quadrupole moment Q (Stone, IAEA, INDC(NDS)-0833, 2021). A site's number counts its element's sites in the structure's order."], "caution": "Some of these results are doubtful; see the notes after them.", "structure": {"cell": {"a": 4.794, "b": 6.717, "c": 14.374}, "sites": [["Y", "2a", 0, 0, 0], ["Sc", "2d", 0.5, 0, 0.5], ["Sc", "4i", 0, 0, 0.3311], ["Sc", "4j", 0.5, 0, 0.163], ["Ga", "4h", 0, 0.2328, 0.5], ["Ga", "8l", 0, 0.2582, 0.1709]], "relaxed_in": "r²SCAN", "starting_structure": "a calculated one from the Alexandria database"}, "values": {"sites": {"Y": {"Vzz_1e21_V_per_m2": 0.81, "asymmetry": 0.76}, "Sc1": {"Vzz_1e21_V_per_m2": -0.86, "asymmetry": 0.05, "isotope": "45Sc", "quadrupole_coupling_size_MHz": 4.55, "highest_NQR_line_MHz": 0.975}, "Sc2": {"Vzz_1e21_V_per_m2": -0.19, "asymmetry": 0.19, "isotope": "45Sc", "quadrupole_coupling_size_MHz": 0.985, "highest_NQR_line_MHz": 0.21}, "Sc3": {"Vzz_1e21_V_per_m2": 0.48, "asymmetry": 0.12, "isotope": "45Sc", "quadrupole_coupling_size_MHz": 2.57, "highest_NQR_line_MHz": 0.55}, "Ga1": {"Vzz_1e21_V_per_m2": 0.4, "asymmetry": 0.86, "Vzz_axis": "along c", "isotope": "69Ga", "quadrupole_coupling_size_MHz": 1.66, "highest_NQR_line_MHz": 0.924}, "Ga2": {"Vzz_1e21_V_per_m2": -0.3, "asymmetry": 0.3, "Vzz_axis": "at 23° to its shortest bond (to Sc)", "isotope": "69Ga", "quadrupole_coupling_size_MHz": 1.25, "highest_NQR_line_MHz": 0.634}}}, "ground_state": {"method": "r²SCAN", "program": "dft", "energy_above_hull_meV_per_atom": 77, "magnetic_order": "none"}, "notes_on_the_results": {"notes": ["At Ga1, a coarser mesh of k-points changes the gradient by 13%.", "At Ga2, a coarser mesh of k-points changes the gradient by 14%.", "By Löwdin's projections, Ga1's p orbital along the axis of Vzz holds 0.82 electrons, and the two across it 0.82 each on average; Ga2's p orbital along the axis of Vzz holds 0.82 electrons, and the two across it 0.82 each on average. These counts move charge from anions to cations, so they compare only between sites with like neighbours, and to about 0.03 electron. In our tests an imbalance of under 0.2 electron followed the gradient poorly.", "At Y, Sc1, Sc2 and Sc3, a coarser mesh of k-points may change the gradient by up to a quarter, or by 0.04 × 10²¹ V/m² where it is small.", "Where the asymmetry is near 1, Vzz's sign and axis say little."]}, "run_times": {"this_property": ["r²SCAN single point with electric field gradients, 2 runs (12 atoms): 13 s (432 k-points) and 22 s (960 k-points) on 16 vCPUs (AMD EPYC).", "r²SCAN single point (12 atoms, 432 k-points): 13 s on 16 vCPUs (AMD EPYC).", "Together these used 13 vCPU-minutes."]}}